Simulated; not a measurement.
{"formula": "Ba2Bi2O5", "space_group": "P4/mmm", "property": "Seebeck coefficient against doping and temperature", "of": {"carriers": "holes"}, "method": {"name": "Boltzmann equation at a constant relaxation time, on r²SCAN's bands with spin–orbit coupling", "program": "The DFT code and BoltzTraP2 26.3.1", "known_error": "In our tests on six undoped semimetals at 300 K, it had the wrong sign in four, and missed the measured coefficients by 9 to 177 μV/K. In later tests with the DFT code on ScAs and WSi₂, whose bands overlap by over 1 eV, it had the right signs, and missed their small coefficients by up to 7 μV/K. Our only test on a doped crystal whose bands overlap by over 0.1 eV in r²SCAN was Cu₃SbSe₄, which is really a semiconductor, and there it missed measured coefficients by up to 340 μV/K."}, "notes": ["BoltzTraP2 interpolated the bands from 623 k-points that symmetry leaves distinct, and misses further points near the edges by about 1 meV.", "Each mass is that of one parabolic band with as many holes and the same conductivity or Seebeck coefficient. Those are of the holes alone, and count the undoped crystal's own among them.", "While one sign of carrier conducts, the coefficient depends on how the relaxation time changes with energy, and not on its length. The second set of values has scattering in proportion to the density of states, which in doped crystals missed measurements by more, nearly always falling short, and sometimes had the wrong sign. Among undoped semimetals it had the measured sign in CoSi, NbP, NbAs, TaAs and ScAs, but on r²SCAN's bands not in Fe₂VAl.", "Doping only moves the Fermi level in the static crystal's bands, which is crude at 10²¹ per cm³. Phonon drag and polarons are left out, and whether the crystal can be so doped or so heated isn't calculated."], "caution": "Some of these results are doubtful; see the notes after them.", "values": {"net_doping_per_cm3": [1e+18, 1e+19, 1e+20, 1e+21], "seebeck_coefficient_microvolt_per_K": {"300 K": [-14, -13, -12, 11], "600 K": [-25, -25, -21, 22], "900 K": [-33, -33, -27, 31]}, "seebeck_coefficient_with_scattering_by_density_of_states_microvolt_per_K": {"300 K": [3, 3, 5, 0], "600 K": [6, 7, 13, 2], "900 K": [10, 11, 18, 6]}, "seebeck_coefficient_by_axis_microvolt_per_K": {"a": {"300 K": [2, 2, 2, 11], "600 K": [3, 4, 6, 22], "900 K": [7, 7, 11, 33]}, "c": {"300 K": [-55, -56, -63, 15], "600 K": [-103, -104, -115, -187], "900 K": [-137, -138, -150, -316]}}, "conductivity_over_relaxation_time_1e18_per_ohm_m_s": {"300 K": [40, 40, 38, 50], "600 K": [41, 41, 39, 50], "900 K": [43, 43, 41, 50]}, "conductivity_over_relaxation_time_by_axis_1e18_per_ohm_m_s": {"a": {"300 K": [44, 44, 45, 75], "600 K": [45, 45, 45, 75], "900 K": [47, 47, 47, 75]}, "c": {"300 K": [32, 32, 25, 0.099], "600 K": [33, 33, 27, 0.2], "900 K": [36, 35, 29, 0.85]}}, "undoped_seebeck_coefficient_microvolt_per_K": {"300 K": -14, "600 K": -25, "900 K": -33}, "undoped_seebeck_coefficient_with_scattering_by_density_of_states_microvolt_per_K": {"300 K": 3, "600 K": 6, "900 K": 10}, "undoped_seebeck_coefficient_by_axis_microvolt_per_K": {"a": {"300 K": 2, "600 K": 3, "900 K": 7}, "c": {"300 K": -55, "600 K": -103, "900 K": -137}}, "undoped_conductivity_over_relaxation_time_1e18_per_ohm_m_s": {"300 K": 40, "600 K": 41, "900 K": 43}, "undoped_conductivity_over_relaxation_time_by_axis_1e18_per_ohm_m_s": {"a": {"300 K": 44, "600 K": 45, "900 K": 47}, "c": {"300 K": 32, "600 K": 34, "900 K": 36}}, "undoped_carriers_of_each_sign_per_cm3": {"300 K": 2.4e+20, "600 K": 2.6e+20, "900 K": 2.8e+20}, "fermi_level_below_the_valence_band_top_eV": {"300 K": [0.27, 0.27, 0.3, 0.69], "600 K": [0.28, 0.28, 0.3, 0.68], "900 K": [0.28, 0.29, 0.31, 0.68]}, "conductivity_mass_in_electron_masses": {"300 K": [0.41, 0.41, 0.42, 0.56], "600 K": [0.42, 0.42, 0.43, 0.56], "900 K": [0.43, 0.43, 0.44, 0.57]}, "seebeck_mass_in_electron_masses": {"300 K": [0.53, 0.53, 0.51, 0.36], "600 K": [0.5, 0.49, 0.48, 0.38], "900 K": [0.47, 0.47, 0.46, 0.4]}, "highest_power_factor_over_relaxation_time_1e10_W_per_m_K2_s": {"300 K": 0.68, "600 K": 2.4, "900 K": 5.0}, "doping_at_that_power_factor_per_cm3": {"300 K": 7e+20, "600 K": 1e+21, "900 K": 1e+21}, "seebeck_coefficient_at_that_power_factor_microvolt_per_K": {"300 K": 13, "600 K": 22, "900 K": 31}, "overlap_of_these_bands_eV": 0.47}, "structure": {"cell": {"a": 4.553, "c": 7.835}, "sites": [["Ba", "1a", 0, 0, 0], ["Ba", "1b", 0, 0, 0.5], ["Bi", "2h", 0.5, 0.5, 0.2677], ["O", "1c", 0.5, 0.5, 0], ["O", "4i", 0, 0.5, 0.263]], "relaxed_in": "r²SCAN", "starting_structure": "a calculated one from the Open Quantum Materials Database"}, "ground_state": {"method": "r²SCAN", "program": "dft", "energy_above_hull_meV_per_atom": 94, "magnetic_order": "none"}, "notes_on_the_results": {"notes": ["The undoped crystal's own electrons and holes change the coefficient by 10 μV/K or more up to 10²⁰ per cm³ at 300 K, up to 10²⁰ at 600 K and up to 10²⁰ at 900 K, and the second set's often at heavier doping and lower temperature too. Those values, of which some even have their sign reversed, hang on the overlap, and on giving electrons and holes the same relaxation time. r²SCAN can close a real gap. HSE06 gives these bands no gap.", "The bands have an overlap of 0.47 eV, against an overlap of 0.46 eV without spin–orbit coupling. A narrow gap or an overlap can change much with the method, and these results with it.", "Within 0.3 eV of their top, the valence bands have maxima at M (one valley). Valleys with a barrier of under 15 meV between them count as one.", "If the real crystal has a gap, even HSE06 may leave it too narrow or closed, since the structure was relaxed without one, which can move the bonds that set it.", "The undoped values hang on the overlap, and the coefficient above all on the assumption that electrons and holes have the same relaxation time. At 300, 600 and 900 K the two sets disagree even in its sign, so the bands alone don't settle it.", "The values without an axis are for grains of all orientations side by side. It can conduct under 5% as well along c as it does at best, so the coefficient there is of little use, and a few carriers of the other sign can set it.", "The highest power factor is sought among the dopings of 10¹⁷ to 10²¹ per cm³ that give the coefficient the carriers' own sign, and leave the Fermi level within 0.5 eV of the overlap. At 600 and 900 K it is still rising at one of those limits. At 300, 600 and 900 K its coefficient is under 100 μV/K in size, so the carriers' own conduction of heat would leave a poor thermoelectric.", "The remaining notes are on the crystal's structure and ground state.", "The crystal lies 94 meV per atom above another structure of this formula, one from our own calculations in space group P2_1/m.", "Another structure of this formula, one from the Materials Project in space group P2_1/c, lies 92 meV per atom below the crystal.", "The ground state's bands, in r²SCAN, touch or overlap only slightly, and that functional can close a real gap."]}, "run_times": {"this_property": ["r²SCAN+SOC single point with band energies, 4 runs (9 atoms, 384 k-points): from 7 s (bands at 32 k-points) to 66 s (bands at 248 k-points) on 16 vCPUs, summing to 2.1 min.", "BoltzTraP2, band interpolation and Boltzmann transport (9 atoms, 3 bands, 623 irreducible k-points): 12 s on 4 vCPUs (Intel Xeon).", "BoltzTraP2, band interpolation and search for valleys (9 atoms, 3 bands, 623 irreducible k-points): 11 s on 4 vCPUs (Intel Xeon).", "Together these used 35 vCPU-minutes."]}}